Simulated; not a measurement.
{"formula": "La2Ni12P7", "space_group": "P-6", "property": "Bader charges", "method": {"name": "r²SCAN, with Bader's analysis of the density", "program": "our DFT code", "known_error": "In our tests on over 100 crystals, our DFT code's and VASP's mean charges of an element differed by 0.01 e in the median, and by about 0.3 e at most, in perchlorates, where our DFT code's match a calculation with all the electrons."}, "notes": ["Sites are numbered by element in the order of the structure's list, and are given only where an element's atoms differ by 0.05 e or more.", "A Bader charge is not an oxidation state: in a salt it's usually smaller, and in an alloy it also counts how the atoms share the space.", "Our own script averages the atoms' charges, and gives any maximum of the density on a bond between two like atoms of a non-metal or metalloid to those atoms.", "Electrons between the atoms, as in an electride, count as an atom's unless the density has a maximum there."], "values": {"mean_charges_e": {"La": 1.49, "Ni": 0.12, "P": -0.63}, "charges_of_unlike_sites_e": {"Ni1": 0.04, "Ni2": 0.09, "Ni3": 0.04, "Ni4": 0.3, "P1": -0.34, "P2": -0.65, "P3": -0.69}, "mean_basin_volumes_Å3": {"La": 18.3, "Ni": 10.8, "P": 14.7}}, "structure": {"cell": {"a": 9.079, "c": 3.773}, "sites": [["La", "1a", 0, 0, 0], ["La", "1d", "1/3", "2/3", 0.5], ["Ni", "3j", 0.0965, 0.3936, 0], ["Ni", "3j", 0.3968, 0.2094, 0], ["Ni", "3k", 0.0428, 0.7579, 0.5], ["Ni", "3k", 0.5544, 0.129, 0.5], ["P", "1e", "2/3", "1/3", 0], ["P", "3j", 0.0676, 0.6333, 0], ["P", "3k", 0.2729, 0.0361, 0.5]], "relaxed_in": "r²SCAN", "starting_structure": "a calculated one from the Alexandria database"}, "ground_state": {"method": "r²SCAN", "program": "our DFT code", "energy_above_hull_meV_per_atom": 60, "magnetic_order": "none"}, "run_times": {"this_property": ["Our DFT code, r²SCAN single point with Bader charges (21 atoms, 468 k-points): 57 s on 16 vCPUs (Intel Xeon)."]}}